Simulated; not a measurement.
{"formula": "LiPbAuSe2", "space_group": "P2/c", "property": "Bader charges", "method": {"name": "r²SCAN+rVV10, with Bader's analysis of the density", "program": "our DFT code", "known_error": "In our tests on over 100 crystals, our DFT code's and VASP's mean charges of an element differed by 0.01 e in the median, and by about 0.3 e at most, in perchlorates, where our DFT code's match a calculation with all the electrons."}, "notes": ["A Bader charge is not an oxidation state: in a salt it's usually smaller, and in an alloy it also counts how the atoms share the space.", "Our own script averages the atoms' charges, and gives any maximum of the density on a bond between two like atoms of a non-metal or metalloid to those atoms.", "The values leave out spin–orbit coupling.", "The remaining notes are on the crystal's structure and ground state.", "Without spin–orbit coupling, the gap in r²SCAN+rVV10 of a compound of Pb, Bi or Po can be far wider than the real one, as it is in PbTe and Bi₂Te₃.", "With spin–orbit coupling a gap in r²SCAN+rVV10 is usually too narrow, so it needn't be nearer the real one than the gap without."], "values": {"mean_charges_e": {"Li": 0.9, "Pb": 0.97, "Au": -0.25, "Se": -0.81}, "mean_basin_volumes_Å3": {"Li": 3.9, "Pb": 25.8, "Au": 29.3, "Se": 31.5}}, "structure": {"cell": {"a": 7.103, "b": 4.722, "c": 7.427, "beta": 101.63}, "sites": [["Li", "2e", 0, 0.4854, 0.25], ["Pb", "2f", 0.5, 0.8655, 0.25], ["Au", "2a", 0, 0, 0], ["Se", "4g", 0.2688, 0.3233, 0.0385]], "relaxed_in": "r²SCAN+rVV10", "starting_structure": "a calculated one from the Alexandria database"}, "ground_state": {"method": "r²SCAN+rVV10", "program": "our DFT code", "energy_above_hull_meV_per_atom": 67, "magnetic_order": "none"}, "run_times": {"this_property": ["Our DFT code, r²SCAN+rVV10 single point with Bader charges (10 atoms, 150 k-points): 32 s on 4 vCPUs (Intel Xeon)."]}}